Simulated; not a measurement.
{"formula": "C15H18O5S2", "space_group": "Cc", "property": "refractive index and optical absorption", "method": {"name": "r²SCAN+rVV10 by independent particles, moved to HSE06's gap, without excitons, local fields, phonons or spin–orbit coupling", "program": "dft", "known_error": "In our tests on three crystals of molecules or rare-gas atoms the refractive index was 6 to 9% too high, partly because their relaxed cells are denser than the measured ones."}, "notes": ["Local fields, which are strong in a molecule or a molecular ion, would lower the index most along its bonds, and can halve the birefringence, though they hardly changed a carbonate's.", "The onsets rest on HSE06's gap, which is too narrow in such crystals, and leave out excitons, which lower a real edge and so take back much of that error, or reverse it. In our two tests, that gap lay 0.3 and 0.4 eV above the measured edge of absorption.", "Coordinates of k are in the reciprocal axes of the conventional cell.", "The remaining notes are on the crystal's structure and ground state.", "In a crystal of molecules, the gap in r²SCAN+rVV10 was typically 35 to 45% narrower than by G₀W₀ in our tests."], "structure": {"cell": {"a": 8.555, "b": 26.964, "c": 7.026, "beta": 115.83}, "sites": [["C", "4a", 0, 0.0437, 0], ["C", "4a", 0.0043, 0.3712, 0.1304], ["C", "4a", 0.0797, 0.2996, 0.3622], ["C", "4a", 0.1027, 0.4217, 0.1837], ["C", "4a", 0.1158, 0.4172, 0.5222], ["C", "4a", 0.1318, 0.3299, 0.2509], ["C", "4a", 0.2144, 0.4179, 0.417], ["C", "4a", 0.2717, 0.3189, 1.0098], ["C", "4a", 0.3038, 0.3261, 0.241], ["C", "4a", 0.3708, 0.1247, 0.7238], ["C", "4a", 0.4038, 0.4079, 0.4914], ["C", "4a", 0.4117, 0.2819, 0.3708], ["C", "4a", 0.4224, 0.3727, 0.3284], ["C", "4a", 0.427, 0.0794, 0.875], ["C", "4a", 0.4828, 0.3821, 0.7075], ["H", "4a", 0.0362, 0.2182, 0.8634], ["H", "4a", 0.1166, 0.1286, 0.2474], ["H", "4a", 0.1377, 0.0505, 0.0508], ["H", "4a", 0.1469, 0.2682, 0.4595], ["H", "4a", 0.1616, 0.4127, 0.6906], ["H", "4a", 0.1627, 0.4332, 0.0824], ["H", "4a", 0.1926, 0.2861, 0.9438], ["H", "4a", 0.2045, 0.3505, 0.911], ["H", "4a", 0.2371, 0.1206, 0.6063], ["H", "4a", 0.3446, 0.2473, 0.3015], ["H", "4a", 0.3362, 0.0692, 0.9382], ["H", "4a", 0.3964, 0.3142, 1.005], ["H", "4a", 0.4089, 0.3493, 0.7087], ["H", "4a", 0.4343, 0.2833, 0.5359], ["H", "4a", 0.442, 0.1362, 0.4603], ["H", "4a", 0.4482, 0.4744, 0.3457], ["H", "4a", 0.4847, 0.4078, 0.8288], ["H", "4a", 0.487, 0.4815, 0.6136], ["O", "4a", 0.0112, 0.4877, 0.7711], ["O", "4a", 0.0352, 0.1201, 0.7718], ["O", "4a", 0.2432, 0.2149, 0.711], ["O", "4a", 0.2803, 0.0356, 0.4864], ["O", "4a", 0.3934, 0.176, 0.0641], ["S", "4a", 0.3808, 0.183, 0.8538], ["S", "4a", 0.4373, 0.0351, 0.6815]], "relaxed_in": "r²SCAN+rVV10", "starting_structure": "a measured one from the Crystallography Open Database"}, "values": {"refractive_index_at_long_wavelengths": 1.69, "electronic_permittivity": 2.85, "refractive_index_at_589_nm": 1.71, "refractive_index_at_589_nm_by_polarisation": {"at 47° from c": 1.67, "along b": 1.69, "at 21° from a": 1.77}, "birefringence_at_long_wavelengths": 0.089, "birefringence_at_589_nm": 0.102, "abbe_number": 43, "onset_of_direct_absorption_at_1_per_μm_eV": 4.91, "onset_above_band_gap_eV": 0.03, "onset_of_direct_absorption_at_10_per_μm_eV": 5.26, "direct_absorption_at_589_nm_per_μm": 0, "efficiency_of_an_ideal_solar_cell_0.5_μm_thick_by_direct_absorption_percent": 0.0}, "ground_state": {"method": "r²SCAN+rVV10", "program": "dft", "energy_above_hull_meV_per_atom": 232, "magnetic_order": "none"}, "notes_on_the_results": {"notes": ["Every transition is moved up by 1.10 eV, which makes the least direct gap 4.88 eV, as in HSE06. That is also its band gap.", "The transition across r²SCAN+rVV10's least direct gap, at the zone-boundary point k = (0, 1, 0), is weak: its Kane energy 2|p|²/m is 0.05 eV, as a mean over polarisations. The first transition at that point whose mean Kane energy is 1 eV or more lies 1.09 eV higher.", "Some polarisation reaches 1 per μm at 4.88 eV, and at 5.95 eV all of them do, a spread of 1.07 eV. The first polarisation lies along b and the last at 41° from c, 90° apart. In between, the strongest absorption falls back to 0.00 per μm, at 5.80 eV.", "Up to 12 eV, the mean ε₂, smoothed by 0.1 eV, has peaks of 0.67 at 5.3 eV, 0.49 at 5.7 eV, 2.7 at 6.1 eV and 2.4 at 9.2 eV.", "The remaining notes are on the crystal's structure and ground state.", "Its volume ends 5% smaller than in the measured structure from which it began. The calculation leaves out thermal and zero-point expansion."]}, "run_times": {"this_property": ["HSE06 single point with band energies (80 atoms, 9 k-points, bands at 5 k-points): 77 s on 32 vCPUs (Intel Xeon).", "r²SCAN+rVV10 single point with independent-particle optics (80 atoms, 32 k-points, 303 bands, k·p interpolation between the k-points): 1.7 min on 16 vCPUs (Intel Xeon).", "r²SCAN+rVV10 single point with independent-particle optics (80 atoms, 32 k-points, 1 k-point for the optics, 117 empty bands): 99 s on 16 vCPUs (Intel Xeon).", "Together these used 94 vCPU-minutes."]}}